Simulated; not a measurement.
{"stack_from_the_bottom_up": "Ir(111) | 7 atomic planes of Ti(0001) | Ir(111)", "subject": "The electrical resistance and the adhesion of a thin crystalline layer between two conductors, as at the floor of a via in a chip's wiring.", "series": ["Conductors on both sides of 7 atomic planes of Ti(0001) (what changes is the conductor, and with it the match of the lattices)", "Films of Ti(0001) between two crystals of Ir(111) (what changes is the film's thickness)"], "method": {"structure": "Plane-wave PAW r²SCAN in our DFT code, at 0 K, with a smooth cutoff centred on 570 eV and no spin–orbit coupling. The slab has 251 atoms and 101 Å², with vacuum beyond it and a dipole correction. Its crystals share one plane lattice, at which each bulk was relaxed along the normal. Each lead's outer planes keep that bulk's spacing, and the upper ones move as one block. The rest was relaxed with 8 k-points in the plane and 0.2 eV of Gaussian smearing, without spin.", "search": "The learned potentials PET-MAD-XS and PET-MAD proposed forms, in 360 relaxations and short anneals. Those varied each crystal's translation and twin, and the number of each lead's atoms at its face (by whole formula units), which come from or go to its bulk. 2 of 2 independent searches ended within 0.01 J/m² of PET-MAD's lowest. r²SCAN relaxed 4 forms, and the lowest that kept both leads' crystals whole is given. The faces, their terminations and orientation, and the repeat were chosen, and not searched. The interfaces were kept sharp, so mixing and reaction weren't tried.", "resistance": "Landauer transmission at zero bias between two semi-infinite perfect crystals, from plane-wave PAW DFT in our DFT code, in r²SCAN, PBEsol, LAK (the meta-GGA of Lebeda, Aschebrock and Kümmel) and PBEsol+SOC (with spin–orbit coupling), all on one structure. The junction's potential comes from a slab of 411 atoms, with about 15 Å or more of each crystal, k-points that span 38 Å or more, a Gaussian smearing of 0.1 eV and no search for lower electronic states. Each crystal's potential comes from a bulk run of its own. The plane waves fade out smoothly around 570 eV in r²SCAN, 330 eV in PBEsol, 570 eV in LAK and 330 eV in PBEsol+SOC. The conductance per area, G, is averaged over the electrons' energies at 300 K, with the atoms at rest, and is summed over 52 inequivalent k-points in r²SCAN, on a fixed mesh of 10×10. With G₁ and G₂ the perfect crystals' ballistic conductances, the specific resistance is 1/G − (1/G₁ + 1/G₂)/2, a formula that takes the arriving electrons' directions to be randomised. 1 fΩ m² is 10⁻¹⁵ Ω m².", "adhesion": "The work of adhesion parts two materials. A bare lead is left with a perfect, pure face, for which any atoms come from or go to its bulk, and a film stays on its other side. The stack has the same layers from both ends, so only its upper side was parted. Each half keeps the stack's plane lattice, and was shaken and relaxed by r²SCAN, with no search for reconstructions. The energies are single points with 16 k-points and 0.15 eV of smearing, extrapolated to none, each with a search for lower electronic states, which tries other magnetic orders in r²SCAN only. PBEsol and RPBE use r²SCAN's structures, scaled evenly to their own mean volume of the two leads."}, "checks_and_errors": {"resistance": "This method missed its lab check. On sharp joins of 27 pairs of elemental metals, the main method differed from the resistances measured in cold, mostly sputtered multilayers by a factor of 1.8 on average, with 16 too high, and several off by over threefold. A magnet counted by a quarter of the sum of its two spins' resistances. Without the 4 pairs that mix most in those samples the mean factor was 1.6. Where two pairs' measurements differ by over 75%, it ordered them rightly 83% of the time. Through a layer of h-BN it was many orders of magnitude under the one measurement, whose transferred sheet may not have been in clean contact. We found no usable measurement for a conducting liner, a residue or a compound's join. As a second code, SIESTA with TBtrans repeated 88 of our smaller junctions in PBEsol, on the same structures and by the same formula. Of those, 53 had a liner or residue, and 81 were drawn at random. It gave no result on 2 more. It hadn't finished 2 more. Our DFT code's whole resistance differed from SIESTA's by a median 1.9%, and by at most 17%.", "adhesion": "Works of adhesion missed our lab check, on 12 similar pairs, nearly all with Cu. Clean cells at 0 K differed from the measurements, most of which were made hot, by 99% of their size on average (10 too high).", "our_tests_of_these_stacks": "In 12 stacks, longer leads with refined k-points moved the resistance by under 4%, but by 9% through graphene. In eight, denser k-points moved the work by under 1%. Relaxing 4 Å more of each lead moved the work by up to 3%, and the resistance by up to 4% in six joins and by 5, 9 and 21% through three crystalline films. In 11 such stacks drawn at random, a search of twice the effort from another seed found a form over 0.01 J/m² lower once, by 0.08 J/m². The match matters more: Mo(001) | TiN(001) | Mo(001) had about three times the resistance and twice the adhesion with Mo[100] along TiN[110], atom for atom, as with their cube axes aligned, at 8:9 cells.", "limits": "The film has no vacancies or grain boundaries, and its atoms are at rest, so it lacks a real film's own resistivity, and its resistance needn't rise with its thickness. A real liner is often amorphous, off its formula or oxidised. A small repeat has no widely spaced misfit dislocations, and fixes the crystals' orientation and strain."}, "layers_in_r²SCAN": {"lower Ir": {"crystal": "fcc", "surface_cells": 16, "principal_strains_in_the_plane_percent": [-0.9, -0.9], "strain_along_the_normal_percent": 0.5}, "Ti": {"crystal": "hcp", "surface_cells": 13, "principal_strains_in_the_plane_percent": [1.8, 1.8], "height_from_its_lowest_atom_to_its_highest_A": 13.78, "mean_and_largest_distance_of_an_atom_from_its_crystal's_site_A": [0.06, 0.24], "least_angle_between_its_closest_rows_and_those_of_the_crystal_below_deg": 14}, "upper Ir": {"crystal": "fcc", "surface_cells": 16, "principal_strains_in_the_plane_percent": [-0.9, -0.9], "strain_along_the_normal_percent": 0.5, "least_angle_between_its_closest_rows_and_those_of_the_crystal_below_deg": 14, "orientation": "the lower lead's, turned by 180° about the normal"}, "atoms_added_to_the_lower_and_the_upper_lead's_perfect_face": [0, 0]}, "resistance": {"by_method": {"r²SCAN": {"specific_resistance_fOhm_m2": 3.97, "conductance_per_fOhm_m2": 0.2223, "perfect_crystal's_ballistic_conductance_per_fOhm_m2": 1.9, "percent_of_channels_reflected": 88.3, "change_in_the_resistance_on_every_other_k_point_percent": -4.9}, "PBEsol": {"specific_resistance_fOhm_m2": 3.62, "conductance_per_fOhm_m2": 0.2412, "perfect_crystal's_ballistic_conductance_per_fOhm_m2": 1.92, "percent_of_channels_reflected": 87.4, "change_in_the_resistance_on_every_other_k_point_percent": -1.0}, "LAK": {"specific_resistance_fOhm_m2": 4.31, "conductance_per_fOhm_m2": 0.2066, "perfect_crystal's_ballistic_conductance_per_fOhm_m2": 1.87, "percent_of_channels_reflected": 88.9, "change_in_the_resistance_on_every_other_k_point_percent": -3.2}, "PBEsol+SOC": {"specific_resistance_fOhm_m2": 3.63, "conductance_per_fOhm_m2": 0.2399, "perfect_crystal's_ballistic_conductance_per_fOhm_m2": 1.85, "percent_of_channels_reflected": 87.1, "change_in_the_resistance_on_every_other_k_point_percent": -1.4}}, "range_across_methods_as_percent_of_their_mean": 17.5, "what_it_adds_to_a_via_of_10_by_10_nm_in_r²SCAN_ohm": 39.7}, "adhesion": {"Ti | upper Ir": {"work_of_adhesion_J_m2": {"r²SCAN": 5.65, "PBEsol": 5.83, "RPBE": 4.87}, "work_functions_of_the_parted_faces_in_r²SCAN_eV": {"lower half": 3.96, "upper half": 5.58}}}, "with_copper_for_comparison": {"Cu(111) | 7 atomic planes of Ti(0001) | Cu(111)": {"specific_resistance_fOhm_m2": {"r²SCAN": 6.77, "PBEsol": 6.23, "LAK": 7.18}, "work_of_adhesion_J_m2": {"r²SCAN": 3.38, "PBEsol": 3.66, "RPBE": 2.74}}}, "bonds_and_charges_in_r²SCAN": {"lower Ir | Ti": {"spacing_of_the_two_first_layers_A": 2.17, "their_ranges_of_heights_A": [0.15, 0.06], "pairs_of_the_two_materials": {"Ir-Ti": {"shortest_A": 2.38, "within_3.43_A": {"per_nm2": 47.7, "mean_A": 2.83}}}, "atoms_at_the_interface": {"lower Ir": {"Ir": {"atoms": 16}}, "Ti": {"Ti": {"atoms": 13}}}}, "Ti | upper Ir": {"spacing_of_the_two_first_layers_A": 2.17, "their_ranges_of_heights_A": [0.06, 0.16], "pairs_of_the_two_materials": {"Ti-Ir": {"shortest_A": 2.38, "within_3.43_A": {"per_nm2": 47.7, "mean_A": 2.83}}}, "atoms_at_the_interface": {"Ti": {"Ti": {"atoms": 13}}, "upper Ir": {"Ir": {"atoms": 16}}}}, "the leads' deeper relaxed planes": {"lower Ir": {"Ir": {"atoms": 32}}, "upper Ir": {"Ir": {"atoms": 32}}}}, "notes": ["r²SCAN found moments of up to 1.3 μB in the lower half, counting the slab's far faces.", "PBEsol found moments of up to 0.5 μB in the lower half, counting the slab's far faces.", "RPBE found moments of up to 1.1 μB in the lower half, counting the slab's far faces."], "structure": {"about": "The relaxed slab. Its first 32 atoms and its next 32 are perfect crystal, which the lower and the upper lead continue.", "cell_A": [[10.7785, 0.0, 0.0], [-5.3892, 9.3344, 0.0], [0.0, 0.0, 49.0]], "atoms_A": [["Ir", 5.389, 3.111, 8.73], ["Ir", 4.042, 5.445, 8.73], ["Ir", 2.695, 7.779, 8.73], ["Ir", 6.737, 0.778, 8.73], ["Ir", 8.084, 3.111, 8.73], ["Ir", 6.737, 5.445, 8.73], ["Ir", 5.389, 7.779, 8.73], ["Ir", 9.431, 0.778, 8.73], ["Ir", 0.0, 3.111, 8.73], ["Ir", -1.347, 5.445, 8.73], ["Ir", -2.695, 7.779, 8.73], ["Ir", 1.347, 0.778, 8.73], ["Ir", 2.695, 3.111, 8.73], ["Ir", 1.347, 5.445, 8.73], ["Ir", 0.0, 7.779, 8.73], ["Ir", 4.042, 0.778, 8.73], ["Ir", 4.042, 3.889, 6.5], ["Ir", 2.695, 6.223, 6.5], ["Ir", 1.347, 8.557, 6.5], ["Ir", 5.389, 1.556, 6.5], ["Ir", 6.737, 3.889, 6.5], ["Ir", 5.389, 6.223, 6.5], ["Ir", 4.042, 8.557, 6.5], ["Ir", 8.084, 1.556, 6.5], ["Ir", -1.347, 3.889, 6.5], ["Ir", -2.695, 6.223, 6.5], ["Ir", -4.042, 8.557, 6.5], ["Ir", 0.0, 1.556, 6.5], ["Ir", 1.347, 3.889, 6.5], ["Ir", 0.0, 6.223, 6.5], ["Ir", -1.347, 8.557, 6.5], ["Ir", 2.695, 1.556, 6.5], ["Ir", 2.647, 5.809, 40.246], ["Ir", 3.994, 3.476, 40.246], ["Ir", 5.341, 1.142, 40.246], ["Ir", 1.299, 8.143, 40.246], ["Ir", -0.048, 5.809, 40.246], ["Ir", 1.3, 3.476, 40.246], ["Ir", 2.647, 1.142, 40.246], ["Ir", -1.395, 8.143, 40.246], ["Ir", -2.742, 5.809, 40.246], ["Ir", -1.395, 3.476, 40.246], ["Ir", -0.048, 1.142, 40.246], ["Ir", -4.09, 8.143, 40.246], ["Ir", 5.341, 5.809, 40.246], ["Ir", 6.689, 3.476, 40.246], ["Ir", 8.036, 1.142, 40.246], ["Ir", 3.994, 8.143, 40.246], ["Ir", 1.299, 6.587, 42.476], ["Ir", 2.647, 4.253, 42.476], ["Ir", 3.994, 1.92, 42.476], ["Ir", -0.048, 8.921, 42.476], ["Ir", -1.395, 6.587, 42.476], ["Ir", -0.048, 4.253, 42.476], ["Ir", 1.3, 1.92, 42.476], ["Ir", -2.742, 8.921, 42.476], ["Ir", 6.689, 6.587, 42.476], ["Ir", 8.036, 4.253, 42.476], ["Ir", 9.383, 1.92, 42.476], ["Ir", 5.341, 8.921, 42.476], ["Ir", 3.994, 6.587, 42.476], ["Ir", 5.341, 4.253, 42.476], ["Ir", 6.689, 1.92, 42.476], ["Ir", 2.647, 8.921, 42.476], ["Ir", 9.487, 0.725, 15.354], ["Ir", 8.038, 3.05, 15.449], ["Ir", 6.719, 5.423, 15.483], ["Ir", 5.466, 7.773, 15.447], ["Ir", 1.361, 0.856, 15.355], ["Ir", -0.078, 3.089, 15.36], ["Ir", -1.418, 5.452, 15.484], ["Ir", -2.68, 7.864, 15.478], ["Ir", 4.077, 0.84, 15.484], ["Ir", 2.662, 3.181, 15.452], ["Ir", 1.27, 5.416, 15.478], ["Ir", 0.002, 7.779, 15.509], ["Ir", 6.8, 0.725, 15.48], ["Ir", 5.378, 3.14, 15.486], ["Ir", 4.073, 5.442, 15.482], ["Ir", 2.729, 7.716, 15.483], ["Ir", 8.089, 1.521, 13.152], ["Ir", 6.727, 3.876, 13.177], ["Ir", 5.405, 6.224, 13.177], ["Ir", 4.051, 8.523, 13.148], ["Ir", -0.002, 1.556, 13.119], ["Ir", -1.383, 3.898, 13.151], ["Ir", -2.693, 6.241, 13.171], ["Ir", -4.016, 8.581, 13.15], ["Ir", 2.717, 1.581, 13.15], ["Ir", 1.312, 3.9, 13.152], ["Ir", -0.017, 6.231, 13.168], ["Ir", -1.333, 8.566, 13.168], ["Ir", 5.402, 1.544, 13.174], ["Ir", 4.032, 3.903, 13.178], ["Ir", 2.677, 6.216, 13.172], ["Ir", 1.348, 8.538, 13.169], ["Ir", 6.739, 2.331, 10.937], ["Ir", 5.388, 4.667, 10.941], ["Ir", 4.044, 6.989, 10.938], ["Ir", 2.698, 9.321, 10.935], ["Ir", -1.354, 2.334, 10.929], ["Ir", -2.707, 4.672, 10.939], ["Ir", -4.041, 7.006, 10.936], ["Ir", 0.004, -0.003, 10.929], ["Ir", 1.348, 2.34, 10.929], ["Ir", -0.014, 4.672, 10.936], ["Ir", -1.351, 7.006, 10.938], ["Ir", 2.705, 0.011, 10.935], ["Ir", 4.05, 2.341, 10.939], ["Ir", 2.69, 4.666, 10.937], ["Ir", 1.346, 6.996, 10.938], ["Ir", 5.395, 0.001, 10.939], ["Ti", 3.359, 2.353, 17.623], ["Ti", 0.659, 3.268, 17.621], ["Ti", -2.332, 4.055, 17.619], ["Ti", 5.404, 4.672, 17.661], ["Ti", 2.586, 5.443, 17.599], ["Ti", -0.276, 6.125, 17.624], ["Ti", -3.295, 6.719, 17.599], ["Ti", 4.417, 7.607, 17.622], ["Ti", 1.597, 8.36, 17.626], ["Ti", -1.268, 8.863, 17.623], ["Ti", 1.186, 0.144, 17.62], ["Ti", 8.998, 1.263, 17.622], ["Ti", 6.148, 1.851, 17.603], ["Ti", 4.965, 2.992, 19.937], ["Ti", 2.146, 3.748, 19.922], ["Ti", -0.771, 4.405, 19.891], ["Ti", 7.09, 5.127, 19.935], ["Ti", 4.175, 5.897, 19.933], ["Ti", 1.304, 6.608, 19.878], ["Ti", -1.642, 7.263, 19.879], ["Ti", -4.536, 7.958, 19.919], ["Ti", 3.343, 8.787, 19.893], ["Ti", 5.79, 0.15, 19.882], ["Ti", 2.883, 0.827, 19.892], ["Ti", 0.023, 1.561, 19.856], ["Ti", 7.845, 2.31, 19.923], ["Ti", 3.343, 2.511, 22.215], ["Ti", 0.447, 3.226, 22.197], ["Ti", 8.325, 3.964, 22.216], ["Ti", 5.413, 4.674, 22.222], ["Ti", 2.515, 5.391, 22.217], ["Ti", -0.38, 6.104, 22.198], ["Ti", -3.293, 6.826, 22.218], ["Ti", 4.574, 7.547, 22.212], ["Ti", 1.681, 8.272, 22.199], ["Ti", -1.223, 8.979, 22.198], ["Ti", 1.253, 0.364, 22.189], ["Ti", 9.15, 1.099, 22.196], ["Ti", 6.247, 1.805, 22.22], ["Ti", 5.002, 2.999, 24.503], ["Ti", 2.094, 3.721, 24.489], ["Ti", -0.798, 4.444, 24.488], ["Ti", 7.067, 5.148, 24.504], ["Ti", 4.171, 5.868, 24.5], ["Ti", 1.27, 6.598, 24.484], ["Ti", -1.622, 7.302, 24.474], ["Ti", -4.539, 8.035, 24.486], ["Ti", 3.334, 8.75, 24.479], ["Ti", 5.831, 0.126, 24.485], ["Ti", 2.922, 0.834, 24.477], ["Ti", 0.03, 1.567, 24.478], ["Ti", 7.91, 2.286, 24.502], ["Ti", 3.342, 2.517, 26.759], ["Ti", 0.432, 3.242, 26.764], ["Ti", 8.324, 3.966, 26.778], ["Ti", 5.411, 4.671, 26.784], ["Ti", 2.499, 5.39, 26.78], ["Ti", -0.378, 6.125, 26.778], ["Ti", -3.285, 6.834, 26.758], ["Ti", 4.589, 7.538, 26.764], ["Ti", 1.698, 8.253, 26.778], ["Ti", -1.205, 8.989, 26.761], ["Ti", 1.274, 0.368, 26.758], ["Ti", 9.154, 1.078, 26.76], ["Ti", 6.258, 1.797, 26.777], ["Ti", 5.004, 2.952, 29.097], ["Ti", 2.107, 3.654, 29.055], ["Ti", -0.791, 4.48, 29.085], ["Ti", 7.046, 5.177, 29.098], ["Ti", 4.133, 5.853, 29.085], ["Ti", 1.275, 6.59, 29.119], ["Ti", -1.682, 7.337, 29.053], ["Ti", -4.56, 8.017, 29.044], ["Ti", 3.402, 8.775, 29.057], ["Ti", 5.873, 0.099, 29.083], ["Ti", 2.954, 0.821, 29.041], ["Ti", 0.041, 1.593, 29.044], ["Ti", 7.948, 2.3, 29.097], ["Ti", 3.354, 2.419, 31.376], ["Ti", 0.295, 3.302, 31.357], ["Ti", 8.25, 4.05, 31.352], ["Ti", 5.38, 4.557, 31.352], ["Ti", 2.433, 5.179, 31.356], ["Ti", -0.529, 6.287, 31.353], ["Ti", -3.372, 6.872, 31.378], ["Ti", 4.617, 7.372, 31.358], ["Ti", 1.919, 8.299, 31.356], ["Ti", -1.078, 9.088, 31.352], ["Ti", 1.278, 0.364, 31.316], ["Ti", 9.245, 1.135, 31.376], ["Ti", 6.378, 1.822, 31.353], ["Ir", 6.682, 3.476, 33.468], ["Ir", 7.951, 1.114, 33.5], ["Ir", 3.957, 8.215, 33.529], ["Ir", 5.376, 5.87, 33.492], ["Ir", 4.003, 3.557, 33.496], ["Ir", 5.265, 1.142, 33.494], ["Ir", 1.223, 8.12, 33.628], ["Ir", 2.662, 5.887, 33.618], ["Ir", 1.37, 3.468, 33.527], ["Ir", 2.624, 1.119, 33.494], ["Ir", -1.441, 8.08, 33.525], ["Ir", 0.009, 5.756, 33.614], ["Ir", -1.369, 3.413, 33.493], ["Ir", -0.023, 1.141, 33.493], ["Ir", -4.106, 8.173, 33.493], ["Ir", -2.682, 5.756, 33.497], ["Ir", 5.353, 4.263, 35.808], ["Ir", 6.668, 1.928, 35.809], ["Ir", 2.61, 8.932, 35.827], ["Ir", 4.016, 6.612, 35.827], ["Ir", 2.67, 4.277, 35.824], ["Ir", 3.993, 1.937, 35.804], ["Ir", -0.086, 8.927, 35.828], ["Ir", 1.297, 6.585, 35.858], ["Ir", -0.041, 4.22, 35.825], ["Ir", 1.312, 1.921, 35.799], ["Ir", -2.754, 8.906, 35.799], ["Ir", -1.391, 6.551, 35.824], ["Ir", 8.034, 4.236, 35.808], ["Ir", 9.363, 1.914, 35.804], ["Ir", 5.33, 8.935, 35.799], ["Ir", 6.7, 6.576, 35.804], ["Ir", 4.003, 5.042, 38.042], ["Ir", 5.336, 2.702, 38.038], ["Ir", 6.673, 0.369, 38.041], ["Ir", 2.647, 7.371, 38.048], ["Ir", 1.302, 5.027, 38.047], ["Ir", 2.646, 2.703, 38.04], ["Ir", 3.981, 0.369, 38.038], ["Ir", -0.054, 7.364, 38.047], ["Ir", -1.393, 5.018, 38.041], ["Ir", -0.047, 2.686, 38.038], ["Ir", 1.298, 0.364, 38.035], ["Ir", -2.74, 7.362, 38.04], ["Ir", 6.693, 5.032, 38.038], ["Ir", 8.033, 2.693, 38.038], ["Ir", 9.378, 0.363, 38.04], ["Ir", 5.349, 7.373, 38.038]]}, "run_times": ["r²SCAN relaxation of a bulk crystal, in our DFT code, 2 runs (1 to 2 atoms): 6 to 11 s each on 8 vCPUs (AMD EPYC).", "r²SCAN relaxation of the bulk crystals on their common plane lattice, in our DFT code (1 atoms): 41 s on 8 vCPUs (AMD EPYC).", "search for the stack's forms with the learned potentials PET-MAD-XS and PET-MAD, 2 runs (251 atoms): 1,058 to 1,438 s each on 16 vCPUs (AMD EPYC, Intel Xeon).", "r²SCAN relaxation of the stack, in our DFT code, 4 runs (248 to 251 atoms): 1,064 to 4,000 s each on 32 vCPUs (AMD EPYC, AMD EPYC 9755, Intel Xeon).", "r²SCAN single point of a strained bulk crystal, in our DFT code (1 atoms): 39 s on 8 vCPUs (AMD EPYC).", "r²SCAN single point, in our DFT code, 3 runs (171 to 251 atoms): 466 to 1,099 s each on one H100.", "r²SCAN relaxation of one of the parted halves, in our DFT code, 2 runs (171 atoms): 46 to 58 s each on one H100.", "PBEsol relaxation of a bulk crystal, in our DFT code (1 atoms): 5 s on 8 vCPUs (AMD EPYC).", "PBEsol single point, in our DFT code, 3 runs (80 to 251 atoms): 45 to 129 s each on one H100.", "RPBE relaxation of a bulk crystal, in our DFT code (1 atoms): 5 s on 8 vCPUs (AMD EPYC).", "RPBE single point, in our DFT code, 3 runs (80 to 251 atoms): 38 to 139 s each on one H100.", "r²SCAN relaxation of one of the parted halves, in our DFT code (80 atoms): 184 s on 16 vCPUs (AMD EPYC 9R45).", "r²SCAN single point, in our DFT code, in which at least one calculation stopped for want of memory: 1,779 s on 16 vCPUs (Intel Xeon).", "r²SCAN single point, in our DFT code (80 atoms): 6,762 s on 32 vCPUs (Intel Xeon).", "PBEsol single point, in our DFT code, in which at least one calculation stopped for want of memory: 290 s on 16 vCPUs (AMD EPYC).", "RPBE single point, in our DFT code, in which at least one calculation stopped for want of memory: 183 s on 16 vCPUs (AMD EPYC).", "r²SCAN transmission in our DFT code (411 atoms): 344 s on one H100.", "PBEsol transmission in our DFT code (411 atoms): 196 s on one H100.", "LAK transmission in our DFT code (411 atoms): 335 s on one H100.", "transmission in our DFT code, with no result as it ran out of memory: 300 s on one H100.", "PBEsol+SOC transmission in our DFT code, in which at least one calculation stopped for want of memory: 4 s on 32 vCPUs (AMD EPYC).", "PBEsol+SOC transmission in our DFT code (411 atoms): 1,474 s on one H100."]}